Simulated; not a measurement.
{"pair": "Ni–Zn", "atomic_numbers": [28, 30], "series": ["Short-range repulsion between Ni and another atom", "Short-range repulsion between Zn and another atom"], "about": "The energy of two neutral atoms as they're pushed together, over that of the separate atoms in the same method. It sets how an ion scatters and slows in plasma etching, sputtering and implantation. Each value is that of the lowest electronic state found with the nuclei at rest. A real collision can be too fast to stay in that state, and can eject electrons, and in a solid the neighbours change the last few eV.", "method": "All-electron calculations in PySCF, spin-unrestricted, with scalar relativity (spin-free X2C), Gaussian nuclei, density fitting and no spin–orbit coupling. The basis is Dyall's uncontracted all-electron triple-zeta one, to which we added even-tempered diffuse functions, and d and f functions in its gaps. It has no counterpoise correction. Of the functionals, r²SCAN is the main one, and only ωB97M-V has a term for dispersion.", "search": "At each distance r²SCAN searched the spins and the numbers of filled σ, π, δ and φ orbitals, in the like double-zeta basis, with real orbitals and the symmetry C2v. It moved one electron at a time, tried the neighbouring distances' configurations and orbitals, and tried opposite spins on the two atoms. The other methods ranked up to twelve of its configurations within 2 eV of its lowest, in that basis. Its own lowest few and each of theirs were then run in the triple-zeta basis, where each method gives its lowest. They all start from r²SCAN's orbitals, so they can miss a state that it puts higher or lacks, as where Hartree–Fock would part the two spins further, or slide into another of the same symmetry. No solution's stability was tested, so one may be a saddle point, and too high. For each free atom, up to eight within 2 eV were run in every method. A d-block atom was also run from every high-spin filling of its s and d orbitals, and of their hybrids. Under about 100 eV, Hartree–Fock then made a like search of its own for the pair, and gives the lower of its two results. MP2 and CCSD(T) weren't run on that search's states.", "correlated_methods": "CCSD(T) is unrestricted MP2 in the triple-zeta basis, plus the difference between CCSD(T) and MP2 in the double-zeta one, without its highest empty orbitals. For the pair it's the lowest over the configurations that are lowest in r²SCAN, ωB97M-V or MP2. A run with an amplitude over 0.6 has broken down, and isn't counted, for the pair or for an atom. CCSD(T) also needs the same Hartree–Fock determinant in both bases. So under 100 eV it isn't given where a jump in the difference between their MP2 correlation energies suggests otherwise, as at about 0.2% of points. MP2 and CCSD(T) correlate the outer 22 of the 58 electrons, and are given only at distances where a gap still lies between those and the rest. In MP2 tests of four heavy pairs that freeze shallow shells, that raised the repulsion by up to 4% at 20 to 110 eV, and by up to 16% at a few eV.", "formulas": "ZBL, Kr–C and Molière aren't calculations of this pair. They're the general screened Coulomb formulas that simulators of sputtering and implantation use, with the last two on Firsov's screening length, as in SDTrimSP's manual (Mutzke et al., report IPP 2019-02).", "numerical_checks": "A sample of 89 pairs was searched again, about twice as widely. Atoms with open d shells are the hardest to search, and there is one such atom in 39 of those pairs, and two in 14. Of the sample's 1845 distances, the second search was over 0.05 eV lower at 5 (at worst by 0.08 eV, for Mg–La at 2.2 Å, or 4% of its energy of 2.11 eV), and the first at 4 (at worst by 0.12 eV, for Br–Zr at 2 Å, or 7.1% of its energy of -1.67 eV). At 24 test geometries of 12 pairs, a much finer grid, exact integrals on the same density, and dropping fewer nearly dependent functions each moved r²SCAN's repulsion by at most 0.004 eV, and at most 0.7%.", "lab_check": "This sort of pair hasn't been checked against measurements, which we have only for pairs of noble gases. Pairs of noble gases missed our check against 26 curves of 14 pairs, which were fitted to the scattering of fast beams between 1954 and 1974, and mostly come from one review (Leonas, Sov. Phys. Usp. 15, 266 (1973)). At the middles of those curves, from 0.4 to 78 eV, r²SCAN's closest approach is off by a mean 5.4% (the mark was 5%, the signed mean is +3.7% and the worst 13%), CCSD(T)'s by 5.4% and the ZBL formula's by 9.7%. In its changes between pairs, of a mean 0.61 Å, r²SCAN is off by 21% (the mark was a third), with the right sign in 219 of the 222 over 0.1 Å.", "doubts": ["Some of these results are doubtful; see the notes after them."], "free_atoms_in_r²SCAN": {"Ni": {"spin": 2, "highest_filled_level_eV": -5.01}, "Zn": {"spin": 0, "highest_filled_level_eV": -6.22}}, "energies_eV": [{"distance_Å": 0.25, "r²SCAN": 8791.3, "LDA": 8772.3, "PBE0": 8786.7, "ωB97M-V": 8791.2, "Hartree–Fock": 8795.4, "ZBL": 8979.1, "Kr–C": 8963.8, "Molière": 8929.5}, {"distance_Å": 0.3, "r²SCAN": 5706.4, "LDA": 5691.6, "PBE0": 5702.8, "ωB97M-V": 5707.0, "Hartree–Fock": 5708.2, "ZBL": 5838.7, "Kr–C": 5881.0, "Molière": 6053.2}, {"distance_Å": 0.35, "r²SCAN": 3908.9, "LDA": 3897.2, "PBE0": 3907.0, "ωB97M-V": 3910.0, "Hartree–Fock": 3913.9, "ZBL": 3961.6, "Kr–C": 4017.0, "Molière": 4295.0}, {"distance_Å": 0.4, "r²SCAN": 2630.6, "LDA": 2622.1, "PBE0": 2628.3, "ωB97M-V": 2631.2, "Hartree–Fock": 2629.1, "ZBL": 2779.0, "Kr–C": 2829.2, "Molière": 3147.7}, {"distance_Å": 0.45, "r²SCAN": 1805.1, "LDA": 1799.0, "PBE0": 1803.5, "ωB97M-V": 1805.9, "Hartree–Fock": 1802.5, "ZBL": 2002.2, "Kr–C": 2042.1, "Molière": 2361.5}, {"distance_Å": 0.5, "r²SCAN": 1274.5, "LDA": 1270.0, "PBE0": 1273.4, "ωB97M-V": 1275.4, "Hartree–Fock": 1271.8, "ZBL": 1474.6, "Kr–C": 1504.2, "Molière": 1802.7}, {"distance_Å": 0.6, "r²SCAN": 691.5, "LDA": 688.7, "PBE0": 691.1, "ωB97M-V": 692.6, "Hartree–Fock": 690.4, "ZBL": 842.2, "Kr–C": 857.3, "Molière": 1089.8}, {"distance_Å": 0.7, "r²SCAN": 410.2, "LDA": 408.0, "PBE0": 410.6, "ωB97M-V": 411.9, "Hartree–Fock": 412.2, "MP2": 412.9, "CCSD(T)": 412.3, "ZBL": 506.8, "Kr–C": 514.4, "Molière": 681.2}, {"distance_Å": 0.8, "r²SCAN": 246.9, "LDA": 244.7, "PBE0": 247.6, "ωB97M-V": 248.8, "Hartree–Fock": 250.2, "MP2": 249.1, "CCSD(T)": 249.1, "ZBL": 317.0, "Kr–C": 320.9, "Molière": 435.6}, {"distance_Å": 0.9, "r²SCAN": 148.1, "LDA": 146.3, "PBE0": 148.9, "ωB97M-V": 149.7, "Hartree–Fock": 152.3, "MP2": 149.5, "CCSD(T)": 149.8, "ZBL": 204.3, "Kr–C": 206.2, "Molière": 283.2}, {"distance_Å": 1.0, "r²SCAN": 90.26, "LDA": 88.65, "PBE0": 91.21, "ωB97M-V": 91.73, "Hartree–Fock": 94.43, "MP2": 91.45, "CCSD(T)": 91.76, "ZBL": 134.9, "Kr–C": 135.5, "Molière": 186.5}, {"distance_Å": 1.1, "r²SCAN": 55.49, "LDA": 53.6, "PBE0": 56.54, "ωB97M-V": 57.08, "Hartree–Fock": 60.86, "MP2": 56.38, "CCSD(T)": 56.81, "ZBL": 90.97, "Kr–C": 90.62, "Molière": 124.0}, {"distance_Å": 1.2, "r²SCAN": 33.94, "LDA": 32.13, "PBE0": 34.92, "ωB97M-V": 35.42, "Hartree–Fock": 38.87, "MP2": 34.89, "CCSD(T)": 35.11, "ZBL": 62.46, "Kr–C": 61.44, "Molière": 83.21}, {"distance_Å": 1.3, "r²SCAN": 20.8, "LDA": 18.99, "PBE0": 21.77, "ωB97M-V": 22.15, "Hartree–Fock": 25.58, "MP2": 19.7, "CCSD(T)": 21.74, "ZBL": 43.6, "Kr–C": 42.1, "Molière": 56.21}, {"distance_Å": 1.4, "r²SCAN": 12.61, "LDA": 10.9, "PBE0": 13.45, "ωB97M-V": 13.73, "Hartree–Fock": 17.34, "MP2": 11.35, "CCSD(T)": 13.32, "ZBL": 30.9, "Kr–C": 29.1, "Molière": 38.19}, {"distance_Å": 1.5, "r²SCAN": 7.504, "LDA": 5.881, "PBE0": 8.261, "ωB97M-V": 8.485, "Hartree–Fock": 11.99, "MP2": 6.119, "CCSD(T)": 8.137, "ZBL": 22.2, "Kr–C": 20.25, "Molière": 26.09}, {"distance_Å": 1.6, "r²SCAN": 4.337, "LDA": 2.785, "PBE0": 5.03, "ωB97M-V": 5.207, "Hartree–Fock": 8.349, "MP2": 2.851, "CCSD(T)": 4.916, "ZBL": 16.15, "Kr–C": 14.18, "Molière": 17.9}, {"distance_Å": 1.8, "r²SCAN": 1.04, "LDA": -0.194, "PBE0": 1.422, "ωB97M-V": 1.719, "Hartree–Fock": 4.452, "MP2": -0.369, "CCSD(T)": 1.68, "ZBL": 8.853, "Kr–C": 7.041, "Molière": 8.519}, {"distance_Å": 2.0, "r²SCAN": -0.35, "LDA": -1.063, "PBE0": -0.075, "ωB97M-V": 0.186, "Hartree–Fock": 2.785, "MP2": -1.365, "CCSD(T)": 0.215, "ZBL": 5.045, "Kr–C": 3.547, "Molière": 4.106}, {"distance_Å": 2.2, "r²SCAN": -0.76, "LDA": -1.199, "PBE0": -0.583, "ωB97M-V": -0.35, "Hartree–Fock": 1.623, "MP2": -1.43, "CCSD(T)": -0.265, "ZBL": 2.967, "Kr–C": 1.806, "Molière": 1.999}], "closest_approach": {"about": "The turning point of a head-on collision with that energy in the centre-of-mass frame, by interpolating each method's energies.", "values": [{"energy_eV": 1, "distance_Å": {"r²SCAN": 1.804, "LDA": 1.691, "PBE0": 1.84, "ωB97M-V": 1.871, "MP2": 1.687, "CCSD(T)": 1.87, "ZBL": 2.641, "Kr–C": 2.377, "Molière": 2.395}, "formulas'_errors_in_%_of_r²SCAN's_distance": {"ZBL": 46.4, "Kr–C": 31.8, "Molière": 32.7}, "of_the_methods_but_Hartree–Fock": {"spread_in_%_of_r²SCAN's_distance": 10.2, "against_ZBL": "all stop the atoms closer together"}}, {"energy_eV": 3, "distance_Å": {"r²SCAN": 1.661, "LDA": 1.591, "PBE0": 1.691, "ωB97M-V": 1.706, "Hartree–Fock": 1.969, "MP2": 1.594, "CCSD(T)": 1.698, "ZBL": 2.196, "Kr–C": 2.049, "Molière": 2.087}, "formulas'_errors_in_%_of_r²SCAN's_distance": {"ZBL": 32.2, "Kr–C": 23.4, "Molière": 25.6}, "of_the_methods_but_Hartree–Fock": {"spread_in_%_of_r²SCAN's_distance": 6.9, "against_ZBL": "all stop the atoms closer together"}}, {"energy_eV": 10, "distance_Å": {"r²SCAN": 1.445, "LDA": 1.415, "PBE0": 1.461, "ωB97M-V": 1.466, "Hartree–Fock": 1.549, "MP2": 1.422, "CCSD(T)": 1.458, "ZBL": 1.758, "Kr–C": 1.699, "Molière": 1.756}, "formulas'_errors_in_%_of_r²SCAN's_distance": {"ZBL": 21.7, "Kr–C": 17.6, "Molière": 21.5}, "of_the_methods_but_Hartree–Fock": {"spread_in_%_of_r²SCAN's_distance": 3.5, "against_ZBL": "all stop the atoms closer together"}}, {"energy_eV": 30, "distance_Å": {"r²SCAN": 1.225, "LDA": 1.213, "PBE0": 1.232, "ωB97M-V": 1.235, "Hartree–Fock": 1.261, "MP2": 1.228, "CCSD(T)": 1.233, "ZBL": 1.409, "Kr–C": 1.392, "Molière": 1.463}, "formulas'_errors_in_%_of_r²SCAN's_distance": {"ZBL": 15.0, "Kr–C": 13.6, "Molière": 19.4}, "of_the_methods_but_Hartree–Fock": {"spread_in_%_of_r²SCAN's_distance": 1.8, "against_ZBL": "all stop the atoms closer together"}}, {"energy_eV": 100, "distance_Å": {"r²SCAN": 0.979, "LDA": 0.976, "PBE0": 0.981, "ωB97M-V": 0.982, "Hartree–Fock": 0.988, "MP2": 0.982, "CCSD(T)": 0.982, "ZBL": 1.076, "Kr–C": 1.075, "Molière": 1.154}, "formulas'_errors_in_%_of_r²SCAN's_distance": {"ZBL": 9.8, "Kr–C": 9.8, "Molière": 17.8}, "of_the_methods_but_Hartree–Fock": {"spread_in_%_of_r²SCAN's_distance": 0.6, "against_ZBL": "all stop the atoms closer together"}}, {"energy_eV": 300, "distance_Å": {"r²SCAN": 0.762, "LDA": 0.76, "PBE0": 0.762, "ωB97M-V": 0.763, "Hartree–Fock": 0.763, "MP2": 0.763, "CCSD(T)": 0.763, "ZBL": 0.812, "Kr–C": 0.815, "Molière": 0.886}, "formulas'_errors_in_%_of_r²SCAN's_distance": {"ZBL": 6.7, "Kr–C": 7.0, "Molière": 16.4}, "of_the_methods_but_Hartree–Fock": {"spread_in_%_of_r²SCAN's_distance": 0.4, "against_ZBL": "all stop the atoms closer together"}}, {"energy_eV": 1000, "distance_Å": {"r²SCAN": 0.538, "LDA": 0.537, "PBE0": 0.538, "ωB97M-V": 0.538, "Hartree–Fock": 0.537, "ZBL": 0.568, "Kr–C": 0.572, "Molière": 0.618}, "formulas'_errors_in_%_of_r²SCAN's_distance": {"ZBL": 5.7, "Kr–C": 6.3, "Molière": 14.9}, "of_the_methods_but_Hartree–Fock": {"spread_in_%_of_r²SCAN's_distance": 0.1, "against_ZBL": "all stop the atoms closer together"}}, {"energy_eV": 3000, "distance_Å": {"r²SCAN": 0.3833, "LDA": 0.3829, "PBE0": 0.3832, "ωB97M-V": 0.3833, "Hartree–Fock": 0.3833, "ZBL": 0.3889, "Kr–C": 0.3914, "Molière": 0.4081}, "formulas'_errors_in_%_of_r²SCAN's_distance": {"ZBL": 1.5, "Kr–C": 2.1, "Molière": 6.5}, "of_the_methods_but_Hartree–Fock": {"spread_in_%_of_r²SCAN's_distance": 0.1, "against_ZBL": "all stop the atoms closer together"}}]}, "momentum_transfer_cross_section": {"about": "The classical scattering integral of 1 − cos θ over the impact area, at that energy in the centre-of-mass frame, by our own quadrature. A calculated curve counts only where it's positive, so the pair's attraction is left out. The nuclear stopping is the energy that the moving atom loses to one at rest, integrated over the impact area, and so is that area times half its loss in a head-on collision. It's for the elements' mean masses, and leaves out electronic stopping.", "values": [{"energy_eV": 100, "area_Å²": {"r²SCAN": 3.48, "LDA": 3.45, "PBE0": 3.5, "ωB97M-V": 3.51, "MP2": 3.52, "CCSD(T)": 3.5, "ZBL": 4.29, "Kr–C": 4.27, "Molière": 4.85}, "formulas'_errors_in_%_of_r²SCAN's_area": {"ZBL": 23.2, "Kr–C": 22.7, "Molière": 39.3}, "nuclear_stopping": {"Ni on Zn": {"energy_in_the_laboratory_eV": 190, "eV_Å²": {"r²SCAN": 329.0, "ZBL": 406.0}}, "Zn on Ni": {"energy_in_the_laboratory_eV": 211, "eV_Å²": {"r²SCAN": 367.0, "ZBL": 452.0}}}}, {"energy_eV": 300, "area_Å²": {"r²SCAN": 2.18, "LDA": 2.17, "PBE0": 2.18, "ωB97M-V": 2.19, "MP2": 2.2, "CCSD(T)": 2.19, "ZBL": 2.52, "Kr–C": 2.54, "Molière": 2.98}, "formulas'_errors_in_%_of_r²SCAN's_area": {"ZBL": 15.5, "Kr–C": 16.3, "Molière": 36.5}, "nuclear_stopping": {"Ni on Zn": {"energy_in_the_laboratory_eV": 569, "eV_Å²": {"r²SCAN": 619.0, "ZBL": 715.0}}, "Zn on Ni": {"energy_in_the_laboratory_eV": 634, "eV_Å²": {"r²SCAN": 689.0, "ZBL": 796.0}}}}, {"energy_eV": 1000, "area_Å²": {"r²SCAN": 1.15, "LDA": 1.14, "PBE0": 1.15, "ωB97M-V": 1.15, "ZBL": 1.29, "Kr–C": 1.3, "Molière": 1.54}, "formulas'_errors_in_%_of_r²SCAN's_area": {"ZBL": 12.2, "Kr–C": 13.5, "Molière": 34.3}, "nuclear_stopping": {"Ni on Zn": {"energy_in_the_laboratory_eV": 1898, "eV_Å²": {"r²SCAN": 1080.0, "ZBL": 1220.0}}, "Zn on Ni": {"energy_in_the_laboratory_eV": 2114, "eV_Å²": {"r²SCAN": 1210.0, "ZBL": 1360.0}}}}, {"energy_eV": 3000, "area_Å²": {"r²SCAN": 0.59, "LDA": 0.589, "PBE0": 0.59, "ωB97M-V": 0.59, "ZBL": 0.632, "Kr–C": 0.641, "Molière": 0.726}, "formulas'_errors_in_%_of_r²SCAN's_area": {"ZBL": 7.1, "Kr–C": 8.6, "Molière": 23.1}, "nuclear_stopping": {"Ni on Zn": {"energy_in_the_laboratory_eV": 5693, "eV_Å²": {"r²SCAN": 1670.0, "ZBL": 1790.0}}, "Zn on Ni": {"energy_in_the_laboratory_eV": 6342, "eV_Å²": {"r²SCAN": 1870.0, "ZBL": 2000.0}}}}]}, "electronic_states": {"about": "In r²SCAN. The screening is the energy as a share of the bare nuclei's repulsion. The spin is the excess of electrons with one spin over those with the other, or 2S. Where S² is well over S(S + 1), the determinant mixes several spin states, and its spin needn't be the true ground state's. Other methods' spins are given where their lowest configuration's differs. A dipole is positive if the second atom's end is. The next configuration's energy is over the lowest's, and is given only where one that was run lies within 1 eV. It has to differ in its numbers of σ, π, δ or φ electrons, or of doubly filled orbitals.", "values": [{"distance_Å": 0.25, "screening": 0.182, "electrons": "24 σ, 24 π, 10 δ", "spin": 2, "S²": 2.02, "highest_filled_level_eV": -5.61, "dipole_D": -1.91, "starts_tried": 18}, {"distance_Å": 0.3, "screening": 0.142, "electrons": "25 σ, 24 π, 9 δ", "spin": 2, "S²": 2.0, "highest_filled_level_eV": -5.13, "dipole_D": -0.43, "starts_tried": 18}, {"distance_Å": 0.35, "screening": 0.113, "electrons": "26 σ, 24 π, 8 δ", "spin": 0, "S²": 0.0, "highest_filled_level_eV": -6.41, "dipole_D": 0.57, "starts_tried": 7}, {"distance_Å": 0.4, "screening": 0.087, "electrons": "26 σ, 24 π, 8 δ", "spin": 0, "S²": 0.0, "highest_filled_level_eV": -6.37, "dipole_D": -0.22, "starts_tried": 6}, {"distance_Å": 0.45, "screening": 0.0672, "electrons": "26 σ, 24 π, 8 δ", "spin": 0, "S²": 0.0, "highest_filled_level_eV": -6.54, "dipole_D": -0.23, "starts_tried": 5}, {"distance_Å": 0.5, "screening": 0.0527, "electrons": "26 σ, 24 π, 8 δ", "spin": 0, "S²": 0.0, "highest_filled_level_eV": -6.61, "dipole_D": -0.18, "starts_tried": 7}, {"distance_Å": 0.6, "screening": 0.0343, "electrons": "26 σ, 24 π, 8 δ", "spin": 0, "S²": 0.0, "highest_filled_level_eV": -6.74, "dipole_D": -0.15, "starts_tried": 7}, {"distance_Å": 0.7, "screening": 0.0237, "electrons": "25 σ, 25 π, 8 δ", "spin": 2, "S²": 2.01, "highest_filled_level_eV": -6.21, "dipole_D": -1.07, "starts_tried": 15}, {"distance_Å": 0.8, "screening": 0.0163, "electrons": "24 σ, 26 π, 8 δ", "spin": 2, "S²": 2.09, "highest_filled_level_eV": -5.47, "dipole_D": -1.82, "spin_in_other_methods": {"PBE0": 4, "ωB97M-V": 4, "Hartree–Fock": 4, "MP2": 4, "CCSD(T)": 4}, "next_configuration_eV": 0.01, "starts_tried": 19}, {"distance_Å": 0.9, "screening": 0.011, "electrons": "24 σ, 26 π, 8 δ", "spin": 2, "S²": 2.06, "highest_filled_level_eV": -5.07, "dipole_D": -1.18, "next_configuration_eV": 0.33, "starts_tried": 17}, {"distance_Å": 1.0, "screening": 0.00746, "electrons": "25 σ, 25 π, 8 δ", "spin": 2, "S²": 2.01, "highest_filled_level_eV": -4.76, "dipole_D": -0.4, "next_configuration_eV": 0.14, "starts_tried": 15}, {"distance_Å": 1.1, "screening": 0.00505, "electrons": "26 σ, 24 π, 8 δ", "spin": 0, "S²": 0.6, "highest_filled_level_eV": -4.03, "dipole_D": -0.26, "spin_in_other_methods": {"Hartree–Fock": 2}, "next_configuration_eV": 0.19, "starts_tried": 18}, {"distance_Å": 1.2, "screening": 0.00337, "electrons": "26 σ, 24 π, 8 δ", "spin": 0, "S²": 0.6, "highest_filled_level_eV": -3.91, "dipole_D": -0.48, "spin_in_other_methods": {"Hartree–Fock": 2, "MP2": 2}, "next_configuration_eV": 0.2, "starts_tried": 18}, {"distance_Å": 1.3, "screening": 0.00224, "electrons": "26 σ, 24 π, 8 δ", "spin": 0, "S²": 0.29, "highest_filled_level_eV": -3.66, "dipole_D": -0.88, "spin_in_other_methods": {"Hartree–Fock": 2}, "next_configuration_eV": 0.34, "starts_tried": 15}, {"distance_Å": 1.4, "screening": 0.00146, "electrons": "26 σ, 24 π, 8 δ", "spin": 0, "S²": 0.0, "highest_filled_level_eV": -3.62, "dipole_D": -1.08, "spin_in_other_methods": {"Hartree–Fock": 2}, "next_configuration_eV": 0.5, "starts_tried": 14}, {"distance_Å": 1.5, "screening": 0.000931, "electrons": "26 σ, 24 π, 8 δ", "spin": 0, "S²": 0.0, "highest_filled_level_eV": -3.67, "dipole_D": -0.93, "spin_in_other_methods": {"Hartree–Fock": 2}, "next_configuration_eV": 0.53, "starts_tried": 15}, {"distance_Å": 1.6, "screening": 0.000574, "electrons": "26 σ, 24 π, 8 δ", "spin": 0, "S²": 0.0, "highest_filled_level_eV": -3.39, "dipole_D": -0.82, "spin_in_other_methods": {"Hartree–Fock": 2}, "next_configuration_eV": 0.39, "starts_tried": 14}, {"distance_Å": 1.8, "screening": 0.000155, "electrons": "27 σ, 24 π, 7 δ", "spin": 2, "S²": 2.03, "highest_filled_level_eV": -4.28, "dipole_D": 0.13, "spin_in_other_methods": {"LDA": 0, "MP2": 0}, "next_configuration_eV": 0.22, "starts_tried": 18}, {"distance_Å": 2.0, "screening": -5.79e-05, "electrons": "27 σ, 24 π, 7 δ", "spin": 2, "S²": 2.03, "highest_filled_level_eV": -4.41, "dipole_D": 0.21, "spin_in_other_methods": {"LDA": 0, "MP2": 0}, "next_configuration_eV": 0.26, "starts_tried": 18}, {"distance_Å": 2.2, "screening": -0.000138, "electrons": "27 σ, 24 π, 7 δ", "spin": 2, "S²": 2.03, "highest_filled_level_eV": -4.25, "dipole_D": 0.35, "spin_in_other_methods": {"MP2": 0}, "next_configuration_eV": 0.21, "starts_tried": 19}]}, "convergence_with_the_basis": [{"distance_Å": 0.4, "r²SCAN_eV": {"double_zeta": 2683.9, "triple_zeta": 2630.6, "quadruple_zeta": 2627.1}, "triple_over_quadruple_in_%": 0.1}, {"distance_Å": 0.8, "r²SCAN_eV": {"double_zeta": 250.3, "triple_zeta": 246.9, "quadruple_zeta": 246.7}, "triple_over_quadruple_in_%": 0.1}, {"distance_Å": 1.2, "r²SCAN_eV": {"double_zeta": 34.25, "triple_zeta": 33.94, "quadruple_zeta": 33.91}, "triple_over_quadruple_in_%": 0.1}, {"distance_Å": 1.6, "r²SCAN_eV": {"double_zeta": 4.382, "triple_zeta": 4.337, "quadruple_zeta": 4.333}, "triple_over_quadruple_in_%": 0.1}], "against_VASP": {"about": "How close VASP's PAW files can come. These are other runs than those above: r²SCAN without spin and with Fermi smearing of 0.3 eV, for the pair and its atoms, so that both codes treat spin and occupations alike. The values are free energies. VASP had its PBE-made files, a cubic box of 11 Å and the stated cutoff. Its error is against PySCF with all electrons, and includes those of its frozen cores, its overlapping spheres, its cutoff and its box, and that of PySCF's basis. The box's reached 3.5% in tests with Cs, at 3 eV. VASP's error is given as a percentage only where the all-electron repulsion is over 3 eV. A null is a run that didn't converge or finish, as VASP's may not where its spheres overlap far.", "values": [{"distance_Å": 0.9, "all_electrons_eV": 147.9, "VASP_eV": {"Ni and Zn at 400 eV": 90.0, "Ni_pv and Zn at 400 eV": 163.4, "Ni_sv_GW and Zn_sv_GW at 900 eV": 179.0}, "error_in_%": {"Ni and Zn at 400 eV": -39.1, "Ni_pv and Zn at 400 eV": 10.5, "Ni_sv_GW and Zn_sv_GW at 900 eV": 21.0}}, {"distance_Å": 1.0, "all_electrons_eV": 89.79, "VASP_eV": {"Ni and Zn at 400 eV": 55.71, "Ni_pv and Zn at 400 eV": 94.34, "Ni_sv_GW and Zn_sv_GW at 900 eV": 95.8}, "error_in_%": {"Ni and Zn at 400 eV": -38.0, "Ni_pv and Zn at 400 eV": 5.1, "Ni_sv_GW and Zn_sv_GW at 900 eV": 6.7}}, {"distance_Å": 1.1, "all_electrons_eV": 55.02, "VASP_eV": {"Ni and Zn at 400 eV": 36.32, "Ni_pv and Zn at 400 eV": 55.1, "Ni_sv_GW and Zn_sv_GW at 900 eV": 54.3}, "error_in_%": {"Ni and Zn at 400 eV": -34.0, "Ni_pv and Zn at 400 eV": 0.1, "Ni_sv_GW and Zn_sv_GW at 900 eV": -1.3}}, {"distance_Å": 1.2, "all_electrons_eV": 33.57, "VASP_eV": {"Ni and Zn at 400 eV": 24.29, "Ni_pv and Zn at 400 eV": 32.85, "Ni_sv_GW and Zn_sv_GW at 900 eV": 32.49}, "error_in_%": {"Ni and Zn at 400 eV": -27.6, "Ni_pv and Zn at 400 eV": -2.1, "Ni_sv_GW and Zn_sv_GW at 900 eV": -3.2}}, {"distance_Å": 1.3, "all_electrons_eV": 20.35, "VASP_eV": {"Ni and Zn at 400 eV": 16.16, "Ni_pv and Zn at 400 eV": 19.97, "Ni_sv_GW and Zn_sv_GW at 900 eV": 19.94}, "error_in_%": {"Ni and Zn at 400 eV": -20.6, "Ni_pv and Zn at 400 eV": -1.9, "Ni_sv_GW and Zn_sv_GW at 900 eV": -2.0}}, {"distance_Å": 1.4, "all_electrons_eV": 12.15, "VASP_eV": {"Ni and Zn at 400 eV": 10.41, "Ni_pv and Zn at 400 eV": 12.15, "Ni_sv_GW and Zn_sv_GW at 900 eV": 12.13}, "error_in_%": {"Ni and Zn at 400 eV": -14.3, "Ni_pv and Zn at 400 eV": 0.0, "Ni_sv_GW and Zn_sv_GW at 900 eV": -0.2}}, {"distance_Å": 1.5, "all_electrons_eV": 7.002, "VASP_eV": {"Ni and Zn at 400 eV": 6.378, "Ni_pv and Zn at 400 eV": 7.184, "Ni_sv_GW and Zn_sv_GW at 900 eV": 7.09}, "error_in_%": {"Ni and Zn at 400 eV": -8.9, "Ni_pv and Zn at 400 eV": 2.6, "Ni_sv_GW and Zn_sv_GW at 900 eV": 1.3}}, {"distance_Å": 1.6, "all_electrons_eV": 3.76, "VASP_eV": {"Ni and Zn at 400 eV": 3.598, "Ni_pv and Zn at 400 eV": 3.954, "Ni_sv_GW and Zn_sv_GW at 900 eV": 3.838}, "error_in_%": {"Ni and Zn at 400 eV": -4.3, "Ni_pv and Zn at 400 eV": 5.2, "Ni_sv_GW and Zn_sv_GW at 900 eV": 2.1}}, {"distance_Å": 1.8, "all_electrons_eV": 0.48, "VASP_eV": {"Ni and Zn at 400 eV": 0.53, "Ni_pv and Zn at 400 eV": 0.576, "Ni_sv_GW and Zn_sv_GW at 900 eV": 0.513}}, {"distance_Å": 2.0, "all_electrons_eV": -0.698, "VASP_eV": {"Ni and Zn at 400 eV": -0.658, "Ni_pv and Zn at 400 eV": -0.661, "Ni_sv_GW and Zn_sv_GW at 900 eV": -0.679}}, {"distance_Å": 2.2, "all_electrons_eV": -1.015, "VASP_eV": {"Ni and Zn at 400 eV": -0.993, "Ni_pv and Zn at 400 eV": -0.996, "Ni_sv_GW and Zn_sv_GW at 900 eV": -0.998}}]}, "notes_on_the_results": {"doubts": ["The free Ni atom was run several times, for different pairs, and ended in determinants within 0.001 eV of each other, which differ in how its open shell is filled. Their highest filled levels run from -5.02 to -4.99 eV, so that level is unsure by 0.6%.", "At 1.4, 1.5, 1.6, 1.8, 2 Å MP2 is over 1.5 eV and over 10% from CCSD(T), so its second order isn't enough there."]}, "run_times": ["a free atom's levels in PySCF, in r²SCAN and then Hartree–Fock, to choose its frozen core, 2 runs (1 atoms): 3 to 14 s each on 16 vCPUs (AMD EPYC).", "all-electron runs of a free atom in PySCF: a search of its configurations in r²SCAN, and then LDA, PBE0, ωB97M-V, Hartree–Fock, MP2 and CCSD(T), 2 runs (1 atoms): 11 to 80 s each on 16 vCPUs (AMD EPYC).", "all-electron runs of the pair at each distance in PySCF: a search of its configurations in r²SCAN, and then LDA, PBE0, ωB97M-V, Hartree–Fock, MP2 and CCSD(T) (2 atoms): 2,671 s on 32 vCPUs (Intel Xeon).", "a search of the pair's configurations, in all-electron Hartree–Fock in PySCF (2 atoms): 1,639 s on 16 vCPUs (AMD EPYC).", "all-electron runs of a free atom in PySCF, from each high-spin filling of its s and d orbitals: r²SCAN, LDA, PBE0, ωB97M-V, Hartree–Fock, MP2 and CCSD(T) (1 atoms): 100 s on 16 vCPUs (AMD EPYC).", "all-electron r²SCAN single points without spin in PySCF, of the pair and its atoms (2 atoms): 149 s on 16 vCPUs (AMD EPYC)."]}